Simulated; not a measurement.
{"formula": "Cs2HgI4", "space_group": "P2_1/m", "property": "spin–orbit splittings at the band edges", "method": {"name": "r²SCAN with spin–orbit coupling", "program": "dft", "known_error": "In our tests on 11 semiconductors with no atom heavier than tellurium, r²SCAN's split-off energies were typically 5% under the measured ones (in Carrier and Wei, arXiv:cond-mat/0403409), while its gaps are usually too narrow, and its spin splittings have had only one test against measurement (Sakano et al., arXiv:1205.3005)."}, "notes": ["The bands, and so the gap, were made self-consistent with spin–orbit coupling, with no atom moved.", "The crystal has an inversion, which with time reversal keeps every level twofold, so no band's spins are split.", "The remaining notes are on the crystal's structure and ground state.", "A measured crystal that otherwise matches it is reported with a distortion to a lower symmetry, which the calculated one lacks.", "The gap of a halide in r²SCAN+rVV10 is typically 25 to 35% too narrow, by our tests.", "With spin–orbit coupling a gap in r²SCAN+rVV10 is usually too narrow, so it needn't be nearer the real one than the gap without."], "structure": {"cell": {"a": 7.735, "b": 8.29, "c": 11.008, "beta": 110.67}, "sites": [["Cs", "2e", 0.1935, 0.25, 0.0357], ["Cs", "2e", 0.2991, 0.25, 0.5915], ["Hg", "2e", 0.8126, 0.25, 0.222], ["I", "2e", 0.5779, 0.25, 0.3635], ["I", "2e", 0.6376, 0.25, 0.9469], ["I", "4f", 0.0514, 0.5169, 0.2863]], "relaxed_in": "r²SCAN+rVV10", "starting_structure": "a calculated one from the Materials Project"}, "values": {"r²SCAN_gap_without_the_coupling_eV": 2.26, "r²SCAN_gap_with_the_coupling_eV": 2.08, "valence_top_at": "Γ", "conduction_bottom_at": "Γ", "valence_spin_splitting_meV": 0, "valence_spin_splitting_coefficient_α_eV_Å": 0, "conduction_spin_splitting_meV": 0, "conduction_spin_splitting_coefficient_α_eV_Å": 0}, "ground_state": {"method": "r²SCAN+rVV10", "program": "dft", "energy_above_hull_meV_per_atom": 0, "magnetic_order": "none"}, "notes_on_the_results": {"notes": ["Without the coupling, neither edge is a threefold level that lies clear of the other bands, so no split-off energy is given."]}, "run_times": {"this_property": ["r²SCAN single point (14 atoms, 18 k-points): 16 s on 4 vCPUs (AMD EPYC).", "r²SCAN single point (14 atoms, 72 k-points): 13 s on 16 vCPUs (AMD EPYC).", "r²SCAN single point with band energies (14 atoms, 18 k-points, bands at 68 k-points): 26 s on 16 vCPUs (AMD EPYC).", "r²SCAN single point with band energies (14 atoms, 18 k-points, bands at 5 k-points): 20 s on 4 vCPUs (AMD EPYC).", "r²SCAN+SOC single point with band energies (14 atoms, 18 k-points, with a search for the band edges over many further k-points): 26 s on 16 vCPUs (AMD EPYC).", "Together these used 20 vCPU-minutes."]}}